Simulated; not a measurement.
{"formula": "Ba3LaBiS6", "space_group": "R-3c", "property": "band gap under pressure", "method": {"name": "r²SCAN+rVV10, from cells of slightly less and more volume with the shape and atoms relaxed, at 0 K", "program": "dft", "known_error": "In our tests of r²SCAN on nine mostly stiff crystals without moments, the gap's dE/d ln V was on average 1.0 eV from the measured one and its dE/dP 7 meV per GPa, though a soft crystal's error per GPa can be many times that."}, "notes": ["The slopes leave out spin–orbit coupling, which can change them.", "The remaining notes are on the crystal's structure and ground state.", "Without spin–orbit coupling, the gap in r²SCAN+rVV10 of a compound of Pb, Bi or Po can be far wider than the real one, as it is in PbTe and Bi₂Te₃.", "With spin–orbit coupling a gap in r²SCAN+rVV10 is usually too narrow, so it needn't be nearer the real one than the gap without."], "values": {"gap_slope_with_pressure_meV_per_GPa": -37.3, "gap_slope_with_log_volume_eV": 1.82, "least_direct_gap_slope_with_log_volume_eV": 1.82, "hydrostatic_bulk_modulus_GPa": 48.7}, "structure": {"cell": {"a": 12.252, "c": 14.537}, "sites": [["Ba", "18e", 0.3806, 0, 0.25], ["La", "6a", 0, 0, 0.25], ["Bi", "6b", 0, 0, 0], ["S", "36f", 0.0273, 0.1911, 0.3822]], "relaxed_in": "r²SCAN+rVV10", "starting_structure": "a guess, made by putting other elements into another crystal's structure, and relaxing or resizing it with learned potentials"}, "ground_state": {"method": "r²SCAN+rVV10", "program": "dft", "energy_above_hull_meV_per_atom": 0, "band_gap_eV": 2.31, "band_gap_with_spin_orbit_eV": 2.13, "magnetic_order": "none"}, "notes_on_the_results": {"notes": ["With 2% less and more volume (steps of 0.02 in ln V), and the shape and atoms relaxed, the pressure changes by +1.02 and −0.93 GPa, which is a bulk modulus of 48.7 GPa. Each 1% of volume changes a by 0.37% and c by 0.26%.", "The r²SCAN+rVV10 gap changes by −38 meV when squeezed and by +35 meV when stretched, so dE/d ln V is 1.82 eV and dE/dP is −37.3 meV per GPa.", "The gap stays direct, so the least direct gap has nearly the same slope."]}, "run_times": {"this_property": ["r²SCAN+rVV10 relaxation in a fixed cell, 5 runs (22 atoms, 80 k-points): from 17 s (1 step) to 22 s (3 steps) on 16 vCPUs (AMD EPYC), summing to 1.7 min.", "r²SCAN+rVV10 single point with band energies, 3 runs (22 atoms, 3×3×3 k-mesh, bands at 8 k-points): 8 s each on 16 vCPUs (AMD EPYC), summing to 24 s.", "Together these used 33 vCPU-minutes."]}}